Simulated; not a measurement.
{"formula": "Rb2BiSbO4", "space_group": "C2", "property": "refractive index and optical absorption", "method": {"name": "r²SCAN by independent particles, moved to HSE06's gap, without excitons, local fields, phonons or spin–orbit coupling", "program": "dft", "known_error": "In our tests on 54 crystals with direct gaps over 1.2 eV, it missed the refractive index measured below the gap by 3% on average, while Abbe numbers were about a quarter too high, and absorption near the edge was often only half the measured."}, "notes": ["Local fields, which are strong in a molecule or a molecular ion, would lower the index most along its bonds, and can halve the birefringence. If p, d or f levels of Bi and Sb form a band edge, spin–orbit coupling mixes them, which can brighten a weak or forbidden transition, though not one that parity forbids, and can shrink the spread between polarisations.", "The onsets share the error of HSE06's gap. In our tests on 31 oxides and halides of Zn, Cd, Ga, In, Ge, Sn or Sb, HSE06's gap was nearly always narrower than the measured one, by 0.55 eV on average.", "Coordinates of k are in the reciprocal axes of the conventional cell."], "caution": "Some of these results are doubtful; see the notes after them.", "structure": {"cell": {"a": 8.075, "b": 8.71, "c": 5.793, "beta": 123.8}, "sites": [["Rb", "2a", 0, 0, 0], ["Rb", "2b", 0, 0.2743, 0.5], ["Bi", "2a", 0, 0.5456, 0], ["Sb", "2b", 0, 0.734, 0.5], ["O", "4c", 0.1779, 0.5929, 0.4718], ["O", "4c", 0.1781, 0.6985, 0.9531]], "relaxed_in": "r²SCAN", "starting_structure": "a calculated one from the Open Quantum Materials Database"}, "values": {"refractive_index_at_long_wavelengths": 1.93, "electronic_permittivity": 3.72, "refractive_index_at_589_nm": 2.0, "refractive_index_at_589_nm_by_polarisation": {"along b": 1.91, "nearly perpendicular to the bc plane": 1.97, "at 8° from c": 2.1}, "birefringence_at_long_wavelengths": 0.165, "birefringence_at_589_nm": 0.19, "abbe_number": 18, "onset_of_direct_absorption_at_1_per_μm_eV": 3.24, "onset_above_band_gap_eV": 0.23, "onset_of_direct_absorption_at_10_per_μm_eV": 4.31, "direct_absorption_at_589_nm_per_μm": 0, "efficiency_of_an_ideal_solar_cell_0.5_μm_thick_by_direct_absorption_percent": 2.7}, "ground_state": {"method": "r²SCAN", "program": "dft", "energy_above_hull_meV_per_atom": 7, "magnetic_order": "none"}, "notes_on_the_results": {"notes": ["Every transition is moved up by 0.63 eV, which makes the least direct gap 3.01 eV, as in HSE06. That is also its band gap.", "The transition across r²SCAN's least direct gap, at the zone-boundary point k = (0, 1, 0), is weak: its Kane energy 2|p|²/m is 0.09 eV, as a mean over polarisations. The first transition at that point whose mean Kane energy is 1 eV or more lies 1.12 eV higher.", "Some polarisation reaches 1 per μm at 3.10 eV, and at 3.60 eV all of them do, a spread of 0.50 eV. The first polarisation lies at 58° from c and the last at 24° from c, 82° apart.", "Up to 10 eV, the mean ε₂, smoothed by 0.1 eV, has peaks of 4.7 at 6.5 eV and 3.4 at 8.0 eV.", "Sunlight (AM1.5G) offers 1.8 mA/cm² above the band gap of 3.01 eV, of which a film 500 nm thick on a mirror, with no reflection at its front, absorbs 1.1. With only the radiative loss of a perfect absorber with that gap, a film's efficiency would be 2.7%.", "Spin–orbit coupling, which is left out, narrows the least direct gap by 0.08 eV, and may move the onsets by as much.", "The remaining notes are on the crystal's structure and ground state.", "Without spin–orbit coupling, a wide gap in r²SCAN of an oxide of Bi is typically within about 10% of the measured edge of absorption."]}, "run_times": {"this_property": ["HSE06 single point with band energies (8 atoms, 60 k-points, bands at 2 k-points): 20 s on 16 vCPUs (Intel Xeon).", "r²SCAN single point with independent-particle optics (8 atoms, 100 k-points, 69 bands, k·p interpolation between the k-points): 55 s on 4 vCPUs (Intel Xeon).", "r²SCAN single point with independent-particle optics (8 atoms, 100 k-points, 1 k-point for the optics, 14 empty bands): 25 s on 4 vCPUs (Intel Xeon).", "Together these used 11 vCPU-minutes."]}}